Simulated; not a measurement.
{"material": "amorphous Ge₄₇Se₂₈Te₂₅", "family": "infrared chalcogenide glasses", "design": {"base": "Ge", "second": "Te", "second_percent": 25, "third": "Se", "third_percent": 28, "fourth": null, "fourth_percent": 0}, "nominal_atomic_percent": {"Ge": 47.0, "Se": 28.0, "Te": 25.0}, "method": "A learned potential (a NEP) cooled 6 melts of about 100 atoms (starting temperature 1200 K) at 0.7 K/ps, under 0.3 GPa, and another, PET-MAD, annealed them. r²SCAN+rVV10 then relaxed each glass's atoms and volume at 0 K. The melts were cooled under a load, which was chosen to bring six trial glasses near their measured densities. So fast a quench leaves more disorder than a real glass has, and the composition may really crystallise or unmix. The cells were relaxed in r²SCAN+rVV10 at one k-point, without spin, first by VASP and then more tightly by our DFT code, which moved a cell's atoms by up to 0.84 Å. The density, the neighbours, the spectrum and HSE06's levels are our DFT code's, of the cells as it left them. The moduli, the formation energy and any dielectric constant are VASP's, of the cells as VASP had left them. A cell counts as relaxed if no force is over 0.15 eV/Å. A learned potential proposes how the ions follow a strain or a field, and directions in which it slides are pinned. That can leave one cell's modulus a fifth too high. The moduli are Voigt's averages, an upper bound. Neighbours are counted within 0.4 Å of the sum of their covalent radii but not across four-membered rings, and their means are over the atoms. The mean bond length averages each kind of bond's median. The formation energy is from the elements' crystals and molecules, whose runs had their own cutoff and k-meshes, with no correction. The electrons' responses are plain r²SCAN's. The spectrum is our DFT code's, of independent electrons on a 2×2×2 mesh, with the empty bands raised by HSE06's shift. Tauc's line is fitted where α is 100,000 to 400,000 per cm. The index is at 1550 nm, from that spectrum alone. The index leaves out the defects' absorption, below the Tauc gap or under 0.25 eV in r²SCAN. From that cut up to the foot of the range of Tauc's fit, or to 0.2 eV above the cut if that is higher, ε₂ is capped by a curve of Tauc's form, (1 − cut/E)², which is scaled to meet the spectrum there, so that ε₂ falls to zero with no step. That shape is a choice. The index's standard error holds the cut and the cap still. A nearly gapless cell's index can be a fifth from the others'. In plain r²SCAN the mean gap of the cells is 0.50 eV at Γ, but 0.35 eV on the spectrum's mesh, so a gap at Γ can overstate a cell's band gap.", "check_against_measurements": {"summary": "Against measurements on chalcogenide films and glasses, this method's mean error, and its root-mean-square error in a change, were: density 3% low and 4% (32 cases, and 1 with no value); Young's modulus 14% low and 20% (32 cases); index 7% high and 11% (18 cases); dielectric constant κ 4% high and 24% (8 cases, and 2 with no value); Tauc gap 22% low and 29% (27 cases). Over amorphous materials of all sorts, they were 1% high and 2% for 50 bond lengths, and 1% high and 13% for 53 coordination numbers. Between like materials the Tauc gap did no better than predicting no change. There were too few cases to judge dielectric constant κ. No formation energy or thermal conductivity was compared. The check didn't have the cap on the spectrum, or our DFT code's relaxation, spectra and levels, so the errors with those are untested.", "properties": {"density": {"bar": "met", "least_change_taken_as_resolved": "10%"}, "Young's modulus": {"bar": "missed, with an error in a change of 20%, against a bar of 13% and 44% for predicting no change", "least_change_taken_as_resolved": "22%"}, "refractive index": {"bar": "missed, with an error in a change of 11%, against a bar of 3.5% and 22% for predicting no change", "least_change_taken_as_resolved": "13%"}, "mean bond length": {"bar": "missed, with an error in a change of 2.7% among films, against a bar of 2% and 22% for predicting no change", "least_change_taken_as_resolved": "4%"}, "mean coordination number": {"bar": "missed, with an error in a change of 13% (15% among films), against a bar of 10% and 69% for predicting no change", "least_change_taken_as_resolved": "17%"}}, "failed": {"Tauc gap, between like materials": "an error in a change of 29%, against a bar of 9% and 24% for predicting no change"}}, "density_g_per_cm3": {"mean": 5.167, "standard_error": 0.019, "cells": 6}, "youngs_modulus_gpa": null, "refractive_index": {"mean": 4.055, "standard_error": 0.101, "cells": 6}, "tauc_gap_ev": {"mean": 0.676, "standard_error": 0.073, "cells": 6}, "mean_coordination": {"mean": 2.96, "standard_error": 0.009, "cells": 6}, "mean_bond_length_angstrom": {"mean": 2.6, "standard_error": 0.011, "cells": 6}, "formation_energy_ev_per_atom": {"mean": -0.047, "standard_error": 0.003, "cells": 6}, "reuss_lower_bound_on_youngs_modulus_gpa": null, "neighbours": {"Ge": {"Ge": {"number": 0.681, "median_distance_angstrom": 2.555}, "Se": {"number": 1.457, "median_distance_angstrom": 2.489}, "Te": {"number": 1.348, "median_distance_angstrom": 2.732}}, "Se": {"Ge": {"number": 2.446, "median_distance_angstrom": 2.489}}, "Te": {"Ge": {"number": 2.533, "median_distance_angstrom": 2.732}}}, "spectrum": {"note": "Near and below the gap it includes the defect states that so fast a quench leaves. There one cell's transition can dominate, and so coarse a mesh can exaggerate it.", "photon_energy_ev": [0.2, 0.7, 1.2, 1.7, 2.2, 2.7, 3.2, 3.7], "epsilon_2": [0.0, 2.555, 5.999, 7.888, 10.876, 12.777, 14.165, 14.27]}, "each_cells_hse06_gap_between_levels_at_gamma_ev": [0.691, 0.639, 0.864, 0.518, 0.872, 0.903], "hse06_shift_of_the_spectrum_ev": 0.313, "each_cells_refractive_index": [4.45, 4.049, 3.852, 4.21, 3.91, 3.824], "notes_on_the_results": {"why_null": "Values of youngs_modulus_gpa and reuss_lower_bound_on_youngs_modulus_gpa that aren't known to be sound are left out.", "remarks": ["Cell 1 gave no response to a field. As VASP had left it, its gap in r²SCAN is under 0.25 eV, which is too narrow for a finite field.", "Cell 2 gave no response to a field. As VASP had left it, its gap in r²SCAN is under 0.25 eV on the spectrum's finer mesh, which is too narrow for a finite field, and its response is left out.", "Cell 4 gave no response to a field. As VASP had left it, its gap in r²SCAN is under 0.25 eV, which is too narrow for a finite field.", "HSE06's highest filled and lowest empty levels at Γ may be a defect's.", "HSE06's shift is how much further apart it puts the six levels on each side of the gap, on average, than r²SCAN does.", "Tauc's line is fitted to the cells' mean r²SCAN spectrum of independent electrons, raised by HSE06's shift, where α is 100,000 to 400,000 cm⁻¹.", "The cells that have a spectrum have a mean density of 5.167 g/cm³.", "These cells' mean spectrum absorbs at the index's wavelength (α is about 20,000 cm⁻¹, before any cap), so that figure is the real part.", "The index depends on the place and the shape of its cut. With a linear ramp from 0.2 eV below the cut to 0.2 eV above it, in place of the cap, it would be 4.138."]}, "run_times": ["melt and quench on a learned NEP in LAMMPS, and an anneal on PET-MAD-S 1.6, 6 runs (100 atoms): 1,169 to 1,433 s each on 4 vCPUs (AMD EPYC).", "r²SCAN+rVV10 relaxation in our DFT code, 6 runs (100 atoms): 65 to 320 s each on 8 vCPUs (AMD EPYC).", "r²SCAN optical spectrum and HSE06 levels in our DFT code, 6 runs (100 atoms): 101 to 175 s each on 16 vCPUs (AMD EPYC, Intel Xeon)."]}